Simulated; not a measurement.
{"formula": "NaEr(PO4)F", "space_group": "C2/m", "property": "band gap under pressure", "method": {"name": "r²SCAN, from cells of slightly less and more volume with the shape and atoms relaxed, at 0 K", "program": "our DFT code", "known_error": "In our tests of r²SCAN on nine mostly stiff crystals without moments, the gap's dE/d ln V was on average 1.0 eV from the measured one and its dE/dP 7 meV per GPa, though a soft crystal's error per GPa can be many times that; none of those tests used our PAW files with 4f in the core."}, "notes": ["With 4f held in the core, the band edges are those of the other electrons, and the real crystal may have a 4f level between them.", "The remaining notes are on the crystal's structure and ground state.", "Er is calculated as trivalent, with its 4f electrons held in the core, so their moment and levels are left out. Its PAW file is pslibrary's, regenerated with an added f projector that was set by agreement with VASP.", "The gap in r²SCAN is usually too narrow, but the 4f levels that are left out, above all Pr's and Tb's, can really lie inside a wide gap, and make the real one narrower still."], "structure": {"cell": {"a": 8.849, "b": 6.876, "c": 6.423, "beta": 106.17}, "sites": [["Na", "4g", 0, 0.2058, 0], ["Er", "4i", 0.2165, 0, 0.6158], ["P", "4i", 0.3462, 0, 0.2236], ["O", "4i", 0.2418, 0, 0.9894], ["O", "4i", 0.4802, 0, 0.7715], ["O", "8j", 0.1949, 0.3232, 0.654], ["F", "4i", 0.0186, 0, 0.3118]], "relaxed_in": "r²SCAN", "starting_structure": "a measured one from the Crystallography Open Database"}, "values": {"gap_slope_with_pressure_meV_per_GPa": 58.3, "gap_slope_with_log_volume_eV": -7.09, "least_direct_gap_slope_with_log_volume_eV": -7.54, "hydrostatic_bulk_modulus_GPa": 122}, "ground_state": {"method": "r²SCAN", "program": "our DFT code", "energy_above_hull_meV_per_atom": 2, "band_gap_eV": 6.46, "magnetic_order_without_4f_moments": "none"}, "notes_on_the_results": {"notes": ["With 2% less and more volume (steps of 0.02 in ln V), and the shape and atoms relaxed, the pressure changes by +2.55 and −2.32 GPa, which is a bulk modulus of 122 GPa. Each 1% of volume changes a by 0.34%, b by 0.31% and c by 0.35%, and the angles too.", "The r²SCAN gap changes by +141 meV when squeezed and by −142 meV when stretched, so dE/d ln V is −7.09 eV and dE/dP is 58.3 meV per GPa.", "The least direct gap changes by +145 meV when squeezed and by −157 meV when stretched, so its dE/d ln V is −7.54 eV and its dE/dP is 62.0 meV per GPa."]}, "run_times": {"this_property": ["Our DFT code, r²SCAN relaxation in a fixed cell, 7 runs (16 atoms, 243 k-points): from 14 s (1 step) to 25 s (6 steps) on 16 vCPUs (AMD EPYC), summing to 2.2 min.", "Our DFT code, r²SCAN single point with band energies, 2 runs (16 atoms, 48 k-points): 8 s (bands at 82 k-points) and 9 s (bands at 61 k-points) on 16 vCPUs (AMD EPYC).", "Our DFT code, r²SCAN single point with band energies (16 atoms, 48 k-points, bands at 61 k-points): 12 s on 4 vCPUs (AMD EPYC).", "Together these used 41 vCPU-minutes."]}}